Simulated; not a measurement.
{"formula": "EuTe", "space_group": "Fm-3m", "property": "the optical frequencies, with the atoms that move in each", "method": {"name": "lattice dynamics at Γ, starting from the crystal as relaxed in PBE+D3", "program": "our DFT code", "run_in": "PBE+D3", "as_run": ["Our DFT code calculated the vibrations at Γ by perturbation theory in PBE+D3, for the relaxed crystal, in its magnetic order."], "in_general": "The harmonic frequencies at the zone centre of the primitive cell are calculated in the ground state's own method and magnetic order, for a metal or an insulator. They leave out the longitudinal shift, anharmonicity and the rest of the zone, so they can't show that a crystal is stable. Against 15 or more crystals' measurements, r²SCAN's and HSE06's highest frequency was typically 2 or 3% off, more if soft. Our DFT code gives the force constants, or VASP the forces on displaced atoms, from which our own scripts take them. The scripts impose the crystal's symmetry and the acoustic sum rule, and find the modes.", "caveats": ["The ground state's runs didn't search the filling of the open d or f shell, so a state of lower energy, perhaps with a gap, may have been missed."]}, "notes": ["Our DFT code calculated the vibrations at Γ by perturbation theory in PBE+D3, for the relaxed crystal, in its magnetic order."], "structure": {"cell": {"a": 6.421}, "sites": [["Eu", "4a", 0, 0, 0], ["Te", "4b", 0.5, 0.5, 0.5]], "relaxed_in": "PBE+D3", "starting_structure": "a measured one from the Crystallography Open Database"}, "values": {"lowest_optical_vibration_at_Γ_in_cm⁻¹": 122, "highest_vibration_at_Γ_without_the_longitudinal_shift_in_cm⁻¹": 122}, "notes_on_the_results": {"notes": ["Optical vibrations at Γ in cm⁻¹: 122 (×3). Its kinetic energy is 54% Te and 46% Eu.", "Each element's frequency in cm⁻¹, if one of its atoms moved in every primitive cell, all in step, with the other atoms held, as a root mean square over sites and directions: Eu 83 and Te 90. The root mean square of all the frequencies at Γ, with the three acoustic ones as zero, is 86 cm⁻¹."]}, "run_times": {"this_calculation": ["Our DFT code, PBE+D3 DFPT Γ-point phonons with their ground state (2 atoms, 15×15×15 k-mesh, spin-polarised): 74 s on 16 vCPUs (Intel Xeon)."]}}